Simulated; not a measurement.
{"formula": "Sc3Pd12In", "space_group": "P4/mmm", "property": "electric field gradients and quadrupole couplings", "method": {"name": "r²SCAN", "program": "dft", "known_error": "In our tests on 74 crystals, 83 quadrupole couplings of various elements lay typically 10% from the measured ones, and within 25% four times in five, though small ones can be far off."}, "notes": ["Spin–orbit coupling is left out, which can move the gradients at and beside In. In our tests it moved some heavy elements' by next to nothing, and Bi's in Bi₂Se₃ by over half."], "caution": "Some of these results are doubtful; see the notes after them.", "values": {"sites": null}, "structure": {"cell": {"a": 3.978, "c": 15.944}, "sites": [["Sc", "1a", 0, 0, 0], ["Sc", "2g", 0, 0, 0.2496], ["Pd", "1c", 0.5, 0.5, 0], ["Pd", "1d", 0.5, 0.5, 0.5], ["Pd", "2h", 0.5, 0.5, 0.2484], ["Pd", "4i", 0, 0.5, 0.1241], ["Pd", "4i", 0, 0.5, 0.3728], ["In", "1b", 0, 0, 0.5]], "relaxed_in": "r²SCAN", "starting_structure": "a calculated one from the Alexandria database"}, "ground_state": {"method": "r²SCAN", "program": "dft", "energy_above_hull_meV_per_atom": 3, "magnetic_order": "none"}, "notes_on_the_results": {"notes": ["The gradients are for atoms at rest. Vzz is the tensor's principal value of largest size, in 10²¹ V/m², and η its asymmetry. C_Q is the size of eQVzz/h, for ¹¹⁵In, which has spin 9/2 and Q = +772 mb (Stone, IAEA, INDC(NDS)-0833, 2021). A site's number counts its element's sites in the structure's order. None is given as a value, since a gradient at In didn't settle.", "The gradient at In didn't settle, since its Vzz of about +0.14 changes by 0.04 on a coarser mesh of k-points.", "Vzz at other sites: Sc1 −0.05, Sc2 +0.01, Pd1 −8.04, Pd2 −5.05, Pd3 −8.81, Pd4 −8.32, Pd5 −6.12.", "At another element's site that isn't called unsure, a coarser mesh of k-points may change the gradient by up to a quarter, or by 0.04 × 10²¹ V/m² where it is small."]}, "run_times": {"this_property": ["r²SCAN single point with electric field gradients (16 atoms, 768 k-points): 20 s on 16 vCPUs (Intel Xeon).", "r²SCAN single point with electric field gradients (16 atoms, 392 k-points): 78 s on 4 vCPUs (Intel Xeon).", "Together these used 11 vCPU-minutes."]}}